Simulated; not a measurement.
{"formula": "SrCa6La", "space_group": "C2/m", "property": "altermagnetism and spin splitting", "method": {"name": "r²SCAN", "program": "dft", "known_error": "Its classing of a given order agreed with a second analysis for all 137 antiferromagnets in our tests, so it is as sure as the calculated order and structure."}, "notes": ["These values belong to the calculated collinear order, which may well not be the real one, and another order would have others.", "The remaining notes are on the crystal's structure and ground state.", "r²SCAN can give a metal moments that are too large, or that the real one lacks, and can choose the wrong order."], "caution": "The crystal's structure or ground state is in some doubt; see the notes after the results.", "values": {"is_altermagnet": false, "largest_spin_moment_within_a_sphere_μB": 0.99}, "structure": {"cell": {"a": 12.597, "b": 5.692, "c": 11.073, "beta": 115.94}, "sites": [["Sr", "2a", 0, 0, 0], ["Ca", "4i", 0.2469, 0, 0.8649], ["Ca", "4i", 0.2527, 0, 0.3846], ["Ca", "4i", 0.4976, 0, 0.2587], ["La", "2c", 0, 0, 0.5]], "relaxed_in": "r²SCAN", "starting_structure": "a calculated one from the Alexandria database"}, "ground_state": {"method": "r²SCAN", "program": "dft", "energy_above_hull_meV_per_atom": 45, "magnetic_order": "antiferromagnetic"}, "notes_on_the_results": {"notes": ["In the calculated order, spins are opposed in all of the La–La pairs at 5.69 Å and in half at 6.91 Å. The real crystal's pattern can be another.", "It isn't an altermagnet, since a translation takes one spin's atoms to the other's, which makes the two spins' bands the same at every k-point. None of the orders that were searched is one.", "The remaining notes are on the crystal's structure and ground state.", "In its magnetic order, a distortion strains the crystal by up to 0.4% and shifts atoms by up to 0.02 Å, which is averaged out in the structure that is given."]}}